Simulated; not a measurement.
{"formula": "ZrRuGa", "space_group": "P-62m", "property": "Bader charges", "method": {"name": "r²SCAN, with Bader's analysis of the density", "program": "our DFT code", "known_error": "In our tests on over 100 crystals, our DFT code's and VASP's mean charges of an element differed by 0.01 e in the median, and by about 0.3 e at most, in perchlorates, where our DFT code's match a calculation with all the electrons."}, "notes": ["Sites are numbered by element in the order of the structure's list, and are given only where an element's atoms differ by 0.05 e or more.", "A Bader charge is not an oxidation state: in a salt it's usually smaller, and in an alloy it also counts how the atoms share the space.", "Our own script averages the atoms' charges, and gives any maximum of the density on a bond between two like atoms of a non-metal or metalloid to those atoms.", "Electrons between the atoms, as in an electride, count as an atom's unless the density has a maximum there."], "values": {"mean_charges_e": {"Zr": 1.54, "Ru": -1.4, "Ga": -0.14}, "charges_of_unlike_sites_e": {"Ru1": -1.11, "Ru2": -1.54}, "mean_basin_volumes_Å3": {"Zr": 13.7, "Ru": 21.0, "Ga": 15.7}}, "structure": {"cell": {"a": 7.281, "c": 3.291}, "sites": [["Zr", "3f", 0.3936, 0, 0], ["Ru", "1a", 0, 0, 0], ["Ru", "2d", "1/3", "2/3", 0.5], ["Ga", "3g", 0.7267, 0, 0.5]], "relaxed_in": "r²SCAN", "starting_structure": "a calculated one from the Open Quantum Materials Database"}, "ground_state": {"method": "r²SCAN", "program": "our DFT code", "energy_above_hull_meV_per_atom": 64, "magnetic_order": "none"}, "notes_on_the_results": {"notes": ["The remaining notes are on the crystal's structure and ground state.", "The crystal lies 64 meV per atom above another structure of this formula, one built by analogy with a form of HfRuSi, in space group P-62m too but with its atoms arranged differently."]}, "run_times": {"this_property": ["Our DFT code, r²SCAN single point with Bader charges (9 atoms, 735 k-points): 38 s on 4 vCPUs (Intel Xeon)."]}}